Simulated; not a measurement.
{"formula": "HgTl2S", "space_group": "R3m", "property": "electric field gradients and quadrupole couplings", "method": {"name": "r²SCAN+rVV10", "program": "dft", "known_error": "These runs use's own PAW data, which differ from the ground state's."}, "notes": ["The gradients are for atoms at rest. Vzz is the tensor's principal value of largest size. A coupling is the size of eQVzz/h, for the isotope's tabulated quadrupole moment Q (Stone, IAEA, INDC(NDS)-0833, 2021). A site's number counts its element's sites in the structure's order.", "Spin–orbit coupling is left out, which can move the gradients at and beside Hg and Tl. In our tests it moved some heavy elements' by next to nothing, and Bi's in Bi₂Se₃ by over half."], "caution": "Some of these results are doubtful; see the notes after them.", "values": {"sites": {"Hg": {"Vzz_1e21_V_per_m2": -4.49, "asymmetry": 0.0, "Vzz_axis": "along c", "isotope": "201Hg", "quadrupole_coupling_size_MHz": 42.0, "highest_NQR_line_MHz": 21.0}, "Tl1": {"Vzz_1e21_V_per_m2": -11.4, "asymmetry": 0.0}, "Tl2": {"Vzz_1e21_V_per_m2": -10.4, "asymmetry": 0.0}, "S": {"Vzz_1e21_V_per_m2": -0.66, "asymmetry": 0.0, "isotope": "33S", "quadrupole_coupling_size_MHz": 1.1, "highest_NQR_line_MHz": 0.552}}}, "structure": {"cell": {"a": 4.064, "c": 24.877}, "sites": [["Hg", "3a", 0, 0, 0], ["Tl", "3a", 0, 0, 0.2346], ["Tl", "3a", 0, 0, 0.4315], ["S", "3a", 0, 0, 0.8329]], "relaxed_in": "r²SCAN+rVV10", "starting_structure": "a calculated one from the Alexandria database"}, "ground_state": {"method": "r²SCAN+rVV10", "program": "dft", "energy_above_hull_meV_per_atom": 46, "magnetic_order": "none"}, "notes_on_the_results": {"notes": ["At Tl1, Tl2 and S, a coarser mesh of k-points may change the gradient by up to a quarter, or by 0.04 × 10²¹ V/m² where it is small.", "We haven't compared a gradient at Hg, Tl1 and Tl2 with measurement, so the known error doesn't cover it."]}, "run_times": {"this_property": ["r²SCAN+rVV10 single point with electric field gradients (4 atoms, 10,584 k-points): 66 s on 4 vCPUs (Intel Xeon).", "r²SCAN+rVV10 single point with electric field gradients on a coarser k-mesh as a check (4 atoms, 3,200 k-points): 40 s on 4 vCPUs (Intel Xeon).", "Together these used 7.1 vCPU-minutes."]}}